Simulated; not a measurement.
{"material": "amorphous Hf₀.₇Lu₀.₃O₁.₈₅ on monolayer MoSe₂", "family": "amorphous insulators on monolayer channels", "design": {"channel": "MoSe2", "host": "Hf", "guest": "Lu", "share": 0.3, "nitrogen": 0}, "what": "one cell of amorphous Hf₀.₇Lu₀.₃O₁.₈₅", "formula": "Hf24Lu10O63", "method": "Quenched from the melt with the learned potential PET-MAD, which also gave the vibrations, and relaxed with its cell in r²SCAN (our DFT code). The gap with vibrations is from one snapshot, so its difference from the gap at rest is noisy. A gap is at Γ. It passes over one filled level for every 20 anions, and up to as many empty ones that are spread over fewer than ten atoms. The optical permittivity is from r²SCAN in VASP.", "check_against_measurements": {"summary": "This method failed its check, against 20 barriers for holes by photoemission on MoS₂ and WS₂ of one or more layers. A change of insulator was 1.31 eV off (root mean square), where 0.5 was allowed and predicting no change gives 1.28. The values were 1.0 eV off, and the worst, one each of TiO₂ and ZnO, 2.5 eV. Three changes of channel on silica were 0.95 eV off, against 0.57. Six conduction edges by internal photoemission were from 0.4 eV too low to 1.4 eV too high. These figures are from before hydrogen was tethered to the anions in the melt. The channel's gap, which the barrier for electrons subtracts, is unchecked, as are the density, the permittivity and the bonds.", "properties": {}}, "caveats": ["By our own rule, a cell is partly crystallised if its cations' strongest Bragg peak is over half a perfect crystal's. Glassy ones have 0.15 to 0.4 of it, and some lie between.", "The hybrid's gaps of these glasses can miss those of real films by about 2 eV either way. Silica's is 9.9 eV against a measured 8.9 (Afanas'ev and Stesmans, 2000)."], "quench_ps": 14.1, "partly_crystallised": false, "density_g_cm3": 8.847, "optical_permittivity_zz": 3.908, "gap_ev": {"r2scan": 4.482, "hse06": 5.589, "dielectric_dependent_pbe0": 6.391, "dielectric_dependent_pbe0_with_vibrations": 6.12}, "cations": {"Hf": {"anions_around": 6.167, "median_bond_angstrom": 2.09}, "Lu": {"anions_around": 6.4, "median_bond_angstrom": 2.211}}, "largest_force_left_ev_angstrom": 0.038, "structure_from_learned_potential": {"lattice_angstrom": [[10.971, 0.0, 0.0], [0.0, 10.971, 0.0], [0.0, 0.0, 10.971]], "sites_fractional": [["O", 0.5436, 0.206, 0.9072], ["O", 0.5347, 0.5213, 0.9179], ["O", 0.8923, 0.8168, 0.632], ["O", 0.6751, 0.3291, 0.3171], ["Hf", 0.5516, 0.8895, 0.4364], ["O", 0.6785, 0.8095, 0.7334], ["O", 0.7709, 0.5731, 0.6819], ["Hf", 0.7613, 0.6968, 0.5395], ["Hf", 0.5052, 0.8617, 0.7149], ["O", 0.0237, 0.5193, 0.6184], ["O", 0.4094, 0.5496, 0.381], ["Hf", 0.5922, 0.0421, 1.0], ["O", 0.1266, 0.6337, 0.2826], ["O", 0.8725, 0.3144, 0.6445], ["O", 0.484, 0.9806, 0.8453], ["Hf", 0.9101, 0.4543, 0.7478], ["O", 0.5643, 0.9948, 0.5983], ["O", 0.8374, 0.0469, 0.6612], ["Hf", 0.096, 0.5104, 0.4418], ["Lu", 0.144, 0.8482, 0.8757], ["O", 0.8457, 0.1505, 0.3965], ["O", 0.2099, 0.6543, 0.5126], ["Lu", 0.0576, 0.7159, 0.6245], ["O", 0.3861, 0.0153, 0.4331], ["Lu", 0.5741, 0.4977, 0.2686], ["Hf", 0.4858, 0.3575, 0.0034], ["Lu", 0.3695, 0.5902, 0.8524], ["O", 0.6444, 0.2628, 0.584], ["Hf", 0.281, 0.5344, 0.2139], ["O", 0.9769, 0.953, 0.883], ["O", 0.5775, 0.8461, 0.0286], ["O", 0.3909, 0.2093, 0.6629], ["O", 0.3384, 0.3958, 0.8726], ["Hf", 0.0241, 0.5942, 0.9828], ["Hf", 0.4417, 0.0745, 0.2567], ["Lu", 0.3564, 0.1299, 0.8525], ["Lu", 0.9155, 0.0772, 0.0256], ["O", 0.417, 0.2524, 0.3985], ["Hf", 0.7278, 0.1667, 0.257], ["O", 0.4987, 0.8892, 0.2616], ["O", 0.9321, 0.6688, 0.4506], ["Lu", 0.7989, 0.348, 0.4685], ["Hf", 0.1739, 0.3305, 0.9633], ["Hf", 0.7415, 0.8057, 0.1143], ["Hf", 0.393, 0.6374, 0.5398], ["O", 0.944, 0.44, 0.37], ["O", 0.8363, 0.2317, 0.1224], ["O", 0.1674, 0.1126, 0.5046], ["O", 0.0489, 0.4368, 0.8742], ["O", 0.5742, 0.7155, 0.5031], ["O", 0.4846, 0.6814, 0.7314], ["O", 0.0753, 0.1983, 0.0409], ["O", 0.1832, 0.3648, 0.5337], ["O", 0.1871, 0.5059, 0.0498], ["O", 0.8237, 0.3109, 0.8737], ["Hf", 0.2382, 0.2445, 0.3974], ["Hf", 0.275, 0.3456, 0.6877], ["O", 0.8419, 0.5428, 0.9107], ["O", 0.189, 0.3997, 0.3098], ["Lu", 0.6791, 0.64, 0.8453], ["O", 0.344, 0.5135, 0.6667], ["O", 0.6998, 0.6426, 0.1958], ["O", 0.4014, 0.6592, 0.1607], ["O", 0.6466, 0.4091, 0.0864], ["O", 0.3171, 0.2262, 0.0233], ["O", 0.4168, 0.4156, 0.1627], ["O", 0.2483, 0.8883, 0.1817], ["O", 0.7484, 0.996, 0.1313], ["O", 0.3259, 0.7659, 0.9284], ["O", 0.2637, 0.1366, 0.2516], ["O", 0.0574, 0.6777, 0.8175], ["O", 0.7306, 0.549, 0.4153], ["O", 0.0861, 0.7499, 0.0497], ["O", 0.7973, 0.7788, 0.9476], ["O", 0.5686, 0.163, 0.1475], ["O", 0.7405, 0.8669, 0.44], ["Hf", 0.8656, 0.596, 0.2894], ["Hf", 0.2242, 0.9435, 0.5106], ["O", 0.9247, 0.5127, 0.1274], ["O", 0.1671, 0.8794, 0.6722], ["O", 0.7439, 0.0479, 0.8886], ["Hf", 0.8329, 0.9107, 0.7863], ["O", 0.0372, 0.9856, 0.1476], ["Hf", 0.3997, 0.8214, 0.0889], ["Hf", 0.8131, 0.3919, 0.0351], ["Lu", 0.744, 0.1971, 0.7408], ["Hf", 0.5123, 0.1616, 0.5274], ["O", 0.2255, 0.012, 0.925], ["O", 0.4103, 0.0169, 0.0788], ["O", 0.1833, 0.2399, 0.8008], ["O", 0.599, 0.078, 0.3724], ["Hf", 0.0814, 0.8168, 0.227], ["O", 0.0796, 0.8889, 0.4112], ["O", 0.3871, 0.8307, 0.5602], ["Lu", 0.8927, 0.9815, 0.4873], ["Hf", 0.2008, 0.0651, 0.0949], ["O", 0.8983, 0.7712, 0.2179]]}, "structure_after_r2scan": {"lattice_angstrom": [[10.961, -0.047, 0.209], [-0.047, 10.988, 0.249], [0.209, 0.249, 10.983]], "sites_fractional": [["O", 0.5486, 0.2056, 0.9068], ["O", 0.5413, 0.512, 0.9197], ["O", 0.8857, 0.8158, 0.6367], ["O", 0.6838, 0.3229, 0.3187], ["Hf", 0.554, 0.8918, 0.454], ["O", 0.6652, 0.8277, 0.7608], ["O", 0.7761, 0.579, 0.6846], ["Hf", 0.7599, 0.6899, 0.5324], ["Hf", 0.4853, 0.8528, 0.7363], ["O", 0.0314, 0.5184, 0.6178], ["O", 0.4053, 0.5702, 0.3554], ["Hf", 0.5968, 0.0425, 0.0105], ["O", 0.128, 0.6312, 0.2763], ["O", 0.8725, 0.318, 0.6472], ["O", 0.4807, 0.9752, 0.8712], ["Hf", 0.91, 0.4549, 0.7489], ["O", 0.5452, 0.9958, 0.6158], ["O", 0.8312, 0.0505, 0.661], ["Hf", 0.1046, 0.508, 0.4385], ["Lu", 0.1345, 0.8554, 0.8604], ["O", 0.8496, 0.1495, 0.3964], ["O", 0.2092, 0.6586, 0.5011], ["Lu", 0.0523, 0.716, 0.6154], ["O", 0.3834, 0.0246, 0.4482], ["Lu", 0.5775, 0.4825, 0.2707], ["Hf", 0.4908, 0.3535, 0.0073], ["Lu", 0.3757, 0.5894, 0.8609], ["O", 0.6446, 0.2604, 0.5873], ["Hf", 0.2863, 0.5475, 0.1981], ["O", 0.9756, 0.9598, 0.8774], ["O", 0.569, 0.8476, 0.046], ["O", 0.3915, 0.2163, 0.6682], ["O", 0.3421, 0.3934, 0.8724], ["Hf", 0.0259, 0.5941, 0.9793], ["Hf", 0.4459, 0.0691, 0.2672], ["Lu", 0.3641, 0.1352, 0.8593], ["Lu", 0.9178, 0.0715, 0.0262], ["O", 0.4205, 0.2585, 0.4002], ["Hf", 0.7325, 0.1623, 0.2603], ["O", 0.4996, 0.8941, 0.2865], ["O", 0.9281, 0.669, 0.4467], ["Lu", 0.8046, 0.3373, 0.4695], ["Hf", 0.1736, 0.3311, 0.9653], ["Hf", 0.7339, 0.8001, 0.1197], ["Hf", 0.39, 0.6405, 0.5258], ["O", 0.9523, 0.4395, 0.375], ["O", 0.8411, 0.2275, 0.1188], ["O", 0.1517, 0.112, 0.498], ["O", 0.0469, 0.433, 0.875], ["O", 0.5749, 0.7075, 0.4975], ["O", 0.5073, 0.6721, 0.7413], ["O", 0.078, 0.1912, 0.0419], ["O", 0.1936, 0.3641, 0.5328], ["O", 0.1828, 0.5025, 0.0447], ["O", 0.8149, 0.318, 0.8739], ["Hf", 0.2417, 0.2474, 0.3956], ["Hf", 0.2766, 0.3514, 0.6899], ["O", 0.8462, 0.5451, 0.9118], ["O", 0.1971, 0.4022, 0.3048], ["Lu", 0.6808, 0.6422, 0.8465], ["O", 0.3453, 0.5225, 0.6648], ["O", 0.6983, 0.6316, 0.1988], ["O", 0.369, 0.6682, 0.0765], ["O", 0.6474, 0.4017, 0.0922], ["O", 0.316, 0.2247, 0.0286], ["O", 0.4178, 0.4246, 0.159], ["O", 0.2488, 0.8798, 0.1732], ["O", 0.7482, 0.9912, 0.1366], ["O", 0.3345, 0.788, 0.8593], ["O", 0.2646, 0.1272, 0.2618], ["O", 0.0596, 0.6798, 0.8118], ["O", 0.7315, 0.538, 0.4192], ["O", 0.0899, 0.7503, 0.0405], ["O", 0.795, 0.7785, 0.9548], ["O", 0.5743, 0.1635, 0.153], ["O", 0.7422, 0.8701, 0.4508], ["Hf", 0.8674, 0.5884, 0.2887], ["Hf", 0.2177, 0.9478, 0.5018], ["O", 0.923, 0.5078, 0.1281], ["O", 0.1533, 0.8843, 0.6614], ["O", 0.7477, 0.0506, 0.8949], ["Hf", 0.8273, 0.9128, 0.7874], ["O", 0.0354, 0.9822, 0.1523], ["Hf", 0.3798, 0.8476, 0.0323], ["Hf", 0.8141, 0.3911, 0.0356], ["Lu", 0.7396, 0.1996, 0.7474], ["Hf", 0.5111, 0.1624, 0.5326], ["O", 0.2437, 0.9911, 0.9437], ["O", 0.4138, 0.0235, 0.0921], ["O", 0.1873, 0.2389, 0.8076], ["O", 0.6011, 0.0793, 0.3831], ["Hf", 0.0795, 0.8122, 0.223], ["O", 0.0789, 0.8848, 0.4058], ["O", 0.3866, 0.8223, 0.5672], ["Lu", 0.8969, 0.9823, 0.4927], ["Hf", 0.2034, 0.0654, 0.1062], ["O", 0.8957, 0.764, 0.2137]]}, "run_times": ["r²SCAN and HSE06 on the channel in our DFT code, 2 runs (3 to 12 atoms): 10 to 58 s each on 16 vCPUs (AMD EPYC).", "melt, quench and vibrations of the glass with PET-MAD, 6 runs (97 atoms): 1,562 to 2,015 s each on 4 vCPUs (AMD EPYC).", "r²SCAN relaxation of the glass in our DFT code, 6 runs (97 atoms): 125 to 621 s each on 16 vCPUs (AMD EPYC, Intel Xeon).", "levels of the glass in our DFT code, once with HSE06 and twice with dielectric-dependent PBE0, 6 runs (97 atoms): 399 to 731 s each on 16 vCPUs (AMD EPYC, Intel Xeon).", "melt and quench of the film with PET-MAD, 16 runs (126 atoms): 710 to 1,511 s each on 4 vCPUs (AMD EPYC, Intel Xeon).", "relaxation of the sheet on the film with PET-MAD and D3, 16 runs (162 atoms): 271 to 607 s each on 4 vCPUs (AMD EPYC, Intel Xeon).", "r²SCAN+rVV10 relaxation of the stack in our DFT code, 16 runs (162 atoms): 100 to 324 s each on 16 vCPUs (AMD EPYC, Intel Xeon)."]}